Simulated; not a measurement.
{"formula": "Y8Ge3PSe4", "space_group": "R-3m", "property": "optical response and colour of a metal", "method": {"name": "r²SCAN", "program": "dft", "known_error": "In our tests on 21 metals, its reflectance near 633 nm missed the measured one by 4 percentage points in the median, but by 19 to 28 in copper, TiN and AuAl₂, and in an earlier test by 38 in VN."}, "notes": ["The spectrum is that of independent particles, without local fields or spin–orbit coupling. The free electrons' damping isn't calculated, but taken as 0.1 eV. The transitions between bands are smeared by 0.1 eV, and their lifetimes, which would smooth peaks and dips, are left out.", "A reflectance is a flat surface's at normal incidence, and the colour is that of its mirror reflection in daylight. They and ε are means over polarisations. The film is free-standing and has that mean ε, and the sunlight is AM1.5G. The sphere is far smaller than the wavelength, and a value for a range is a mean over photon energy.", "The lowest plasmon is taken as the first energy at which ε₁ rises through zero with an ε₂ under 2, or under 5 if that zero is sharp. The strongest peak of energy loss can lie far higher. Over 8 eV ε₁ often grazes zero, so the plasmon can be many eV wide, and another zero could have counted. Its energy hasn't been tested against measurement."], "values": {"unscreened_plasma_energy_of_free_electrons_eV": 2.83, "least_unscreened_plasma_energy_over_polarisations_eV": 2.74, "polarisation_of_plasmon_and_onset": "none, as they are those of the mean ε", "lowest_plasmon_eV": 15.95, "interband_onset_eV": null, "reflectance_percent": {"450 nm": 31, "550 nm": 34, "633 nm": 37, "650 nm": 37}, "permittivity_at_633_nm": {"ε1": 6.3, "ε2": 10}, "interband_ε2": {"0.5 eV": 1.2, "0.75 eV": 3.1, "1 eV": 4.1, "1.25 eV": 7.6, "1.5 eV": 11, "2 eV": 9.8, "3 eV": 8.1, "5 eV": 7.2}, "colour_CIELAB": {"L*": 65, "a*": 2, "b*": 4, "C*": 4}, "sunlight_absorbed_by_an_opaque_piece_percent": 64, "daylight_through_a_10_nm_film_percent": 44, "width_of_hyperbolic_range_eV": 0.0, "absorption_of_a_small_sphere_in_water_um2_per_um3": {"400 to 700 nm": 14, "700 to 1350 nm": 5.3}, "mean_interband_ε2_from_800_to_2500_nm": 5.4}, "structure": {"cell": {"a": 8.215, "c": 20.287}, "sites": [["Y", "6c", 0, 0, 0.2454], ["Y", "18h", 0.1665, 0.8335, 0.5776], ["Ge", "9d", 0.5, 0, 0.5], ["P", "3b", 0, 0, 0.5], ["Se", "3a", 0, 0, 0], ["Se", "9e", 0.5, 0, 0]], "relaxed_in": "r²SCAN", "starting_structure": "a calculated one from the Alexandria database"}, "ground_state": {"method": "r²SCAN", "program": "dft", "energy_above_hull_meV_per_atom": 2, "magnetic_order": "none"}, "notes_on_the_results": {"notes": ["The free electrons' plasma energy is 2.83 eV (2.9 across c and 2.7 along c). The mean ε₁ first rises through zero at 0.73 eV, but with an ε₂ of 4.9 that is too damped to count as a plasmon. With such a loss a zero counts only if its width is under a fifth of its energy, and this one's width is 0.24 eV, which depends on the assumed damping. The lowest zero that is sharp, or has little loss, is the plasmon at 15.95 eV. By axis, the lowest plasmons are: none under 8 eV (a zero at 0.72 eV is too damped) across c and 0.76 eV along c.", "Up to 8 eV, the mean ε₂ of the transitions between bands has local peaks of 11 at 1.6 eV and 8.8 at 5.6 eV. It is already over 1 at 0.3 eV, the lowest energy that is looked at, so no onset is given. A clear window, in which it stays under 1 just above the plasmon, is looked for only where the plasmon lies under 5 eV.", "Between 0.5 and 5 eV, a small sphere of it in water absorbs with its most prominent peak at 0.68 eV, where its cross-section for each volume is 16 μm² per μm³ and ε is −3.4 + 3.1i for the polarisation that absorbs most. By 5 eV that cross-section has risen further, to 42. The sphere's plasmon needs ε₁ near −3.5 and a small ε₂.", "From 5.96 eV to 7.10 eV, ε₁ is negative for one polarisation and positive for another. But to count as hyperbolic it has to be larger in size than ε₂ in both, and no such range is 0.05 eV wide. Within that stretch it comes nearest at 6.69 eV, where ε is −1.1 + 7.3i across c and 1.1 + 7.5i along c."]}, "run_times": {"this_property": ["r²SCAN single point with independent-particle optics (16 atoms, 196 k-points, 252 bands, k·p interpolation between the k-points): 3.6 min on 4 vCPUs (AMD EPYC)."]}}